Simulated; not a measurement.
{"formula": "Y5Rh2Bi", "space_group": "I4/mcm", "property": "plasma frequency and Fermi velocity", "method": {"name": "r²SCAN", "program": "The DFT code and BoltzTraP2 26.3.1", "known_error": "In our tests on 28 metals, its plasma frequencies missed the measured ones by 13% in the median and were mostly too high, most of all in the magnets Fe and FeSn, at 1.7 and 2.6 times the measured."}, "notes": ["BoltzTraP2 interpolated the bands from 851 irreducible k-points. The sums over the Fermi surface are at 300 K, without spin–orbit coupling. The plasma frequency is Drude's, unscreened. All electrons are taken to have one mean free path λ, which isn't calculated. Correlations that make electrons heavier are left out.", "These are the figures of the magnetic order that is given, and can change much with that order."], "caution": "The crystal's structure or ground state is in some doubt; see the notes after the results.", "values": {"plasma_frequency_eV": 2.24, "rms_fermi_velocity_1e5_m_per_s": 2.6, "resistivity_times_mean_free_path_1e-16_ohm_m2": 28.2, "lowest_plasma_frequency_eV": 2.19, "highest_plasma_frequency_eV": 2.26, "resistivity_times_mean_free_path_along_best_axis_1e-16_ohm_m2": 28.0, "resistivity_times_mean_free_path_along_worst_axis_1e-16_ohm_m2": 28.3, "spin_polarisation_of_current_percent": -15}, "structure": {"cell": {"a": 7.767, "c": 13.739}, "sites": [["Y", "4c", 0, 0, 0], ["Y", "16l", 0.156, 0.656, 0.1335], ["Rh", "8h", 0.3593, 0.8593, 0], ["Bi", "4a", 0, 0, 0.25]], "relaxed_in": "r²SCAN", "starting_structure": "a calculated one from the Alexandria database"}, "ground_state": {"method": "r²SCAN", "program": "dft", "energy_above_hull_meV_per_atom": 25, "magnetic_order": "ferromagnetic", "kind_of_order_is_decided_in_this_method": false}, "notes_on_the_results": {"notes": ["The plasma frequency is 2.26 eV in the ab plane and 2.19 along c, with a root mean square of 2.24.", "The resistivity times λ is 28.3 × 10⁻¹⁶ Ω m² in the ab plane and 28.0 along c, with a harmonic mean of 28.2.", "The mean plasma frequency is 1.46 eV for the majority spin and 1.69 eV for the minority spin, which add in squares. In these sums the two spins have 0.35 and 0.38 states per eV and atom, with root-mean-square velocities of 2.47 and 2.72 × 10⁵ m/s. With one relaxation time, the current's spin polarisation is 15%, in favour of the minority spin.", "The remaining notes are on the crystal's structure and ground state.", "The magnetic order is undecided, since the lowest states are too close to rank with confidence. DFT often gives a metal weak moments that the real one lacks, so this one's may not be real."]}, "run_times": {"this_property": ["r²SCAN single point with band energies, 10 runs (16 atoms, 245 k-points, spin-polarised): from 48 s (bands at 27 k-points) to 2.6 min (bands at 320 k-points) on 16 vCPUs, summing to 18 min.", "BoltzTraP2, band interpolation and Boltzmann transport, 5 runs (16 atoms): from 5 s (20 bands, 148 irreducible k-points) to 12 s (20 bands, 851 irreducible k-points) on 4 vCPUs, summing to 37 s.", "Together these used 4.8 vCPU-hours."]}}